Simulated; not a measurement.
{"formula": "GaNb4Te8", "space_group": "R3m", "property": "magnetic ground state among collinear orders", "method": {"name": "r²SCAN+rVV10", "program": "dft", "known_error": "On insulators without a U in our tests, it told rightly whether a magnet has a net moment or is an antiferromagnet in 124 of 135, missed measured ordered moments by 0.4 μB on average, and gave an order to 9 of 22 that really have none. Its competing phases and elements may have used any of our builds. Put on one zero, their energies agreed within 0.13 meV per atom in nine of ten, but about one magnetic run in fifty ended in another state."}, "notes": ["The moments are spins alone, and a site's is that within a sphere whose radius is about 0.4 of its atom's shortest bond.", "A label such as Nb2 counts that element's sites, in the structure's order.", "The values with spin–orbit coupling rest on a further run, with no atom moved and the spins started along c. All the others leave it out."], "caution": "Some of these results are doubtful; see the notes after them.", "values": {"magnetic_order": "ferromagnetic", "kind_of_order_is_decided_in_this_method": true, "net_moment_μB_per_formula_unit": 1.0, "magnetisation_T": 0.033, "site_moments_μB": {"Nb2": 0.1, "Nb1": 0.45}, "with_spin_orbit": {"sizes_of_spin_moments_μB": {"Nb": {"from": 0.1, "to": 0.44}}, "net_spin_moment_μB_per_formula_unit": 0.99}, "without_it_on_the_same_k_points": {"sizes_of_spin_moments_μB": {"Nb": {"from": 0.1, "to": 0.46}}, "net_spin_moment_μB_per_formula_unit": 1.0}, "list_of_orders": [{"order": "parallel spins", "energy_meV_per_magnetic_atom": 0}, {"order": "spins opposed in all of the Nb1–Nb1 pairs at 7.98 Å", "energy_meV_per_magnetic_atom": 9.0}]}, "structure": {"cell": {"a": 7.859, "c": 19.689}, "sites": [["Ga", "3a", 0, 0, 0], ["Nb", "3a", 0, 0, 0.3895], ["Nb", "9b", 0.2044, 0.7956, 0.1975], ["Te", "3a", 0, 0, 0.1337], ["Te", "3a", 0, 0, 0.6357], ["Te", "9b", 0.1804, 0.8196, 0.4482], ["Te", "9b", 0.1795, 0.8205, 0.9491]], "relaxed_in": "r²SCAN+rVV10", "starting_structure": "a calculated one, made by putting other elements into a structure from the Materials Project or the Crystallography Open Database and relaxing it with the learned potential PET-OMat"}, "ground_state": {"method": "r²SCAN+rVV10", "program": "dft", "energy_above_hull_meV_per_atom": 12}, "notes_on_the_results": {"notes": ["By their coarse meshes of k-points, the list's energies can be several meV off.", "The crystal's relaxation began in space group F-43m with 13 atoms in the primitive cell, and didn't keep that symmetry.", "This is the lowest state found from 21 collinear starts. The list's distances and energies, per magnetic atom, are from rougher runs with fewer k-points, on one structure close to the final one. The atoms that count as magnetic here are 1/4 of the Nb.", "The starting structure's symmetry leaves electrons in a partly filled degenerate level, so strains that split it were tried too, and led to this state.", "Calculated moments can open a gap as narrow as this crystal's in one that is really a metal, as r²SCAN's do in TaSe₂, though a real gap may also be wider."]}}